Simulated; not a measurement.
{"formula": "RhPt2", "space_group": "Immm", "property": "magnetic ground state among collinear orders", "method": {"name": "r²SCAN", "program": "dft", "known_error": "On metals with no moment on V to Ni or in an f shell in our tests, it told rightly whether a magnet has a net moment or is an antiferromagnet in 4 of 7, gave moments to 7 of 18 that have no magnetic order, and made weak magnets' moments several times too large. Its competing phases and elements may have used any of our builds. Put on one zero, their energies agreed within 0.13 meV per atom in nine of ten, but about one magnetic run in fifty ended in another state."}, "notes": ["The moments are spins alone, and a site's is that within a sphere whose radius is about 0.4 of its atom's shortest bond.", "The values with spin–orbit coupling rest on a further run, with no atom moved and the spins started along c. All the others leave it out.", "The polarisation is averaged over about 0.1 eV.", "The magnetic orders were compared without spin–orbit coupling, which is strong on Rh, and can change which is lowest.", "r²SCAN can give a metal moments that are too large, or that the real one lacks, and can choose the wrong order."], "caution": "Some of these results are doubtful; see the notes after them.", "structure": {"cell": {"a": 2.757, "b": 3.919, "c": 8.287}, "sites": [["Rh", "2a", 0, 0, 0], ["Pt", "4i", 0, 0, 0.3351]], "relaxed_in": "r²SCAN", "starting_structure": "a calculated one from the Alexandria database"}, "values": {"magnetic_order": "ferromagnetic", "kind_of_order_is_decided_in_this_method": true, "net_moment_μB_per_formula_unit": 2.03, "magnetisation_T": 0.53, "site_moments_μB": {"Rh": 1.15, "Pt": 0.47}, "spin_polarisation_at_fermi_level_percent": 2, "with_spin_orbit": {"sizes_of_spin_moments_μB": {"Rh": 0.96, "Pt": 0.37}, "net_spin_moment_μB_per_formula_unit": 1.64}, "without_it_on_the_same_k_points": {"sizes_of_spin_moments_μB": {"Rh": 1.16, "Pt": 0.48}, "net_spin_moment_μB_per_formula_unit": 2.06}, "list_of_orders": [{"order": "parallel spins", "energy_meV_per_magnetic_atom": 0}, {"order": "spins opposed in half of the Pt–Rh pairs at 2.78 Å, none of the Rh–Rh pairs at 3.92 Å and 1/3 at 4.79 Å (0.9 μB on Rh and 0.3 μB on Pt)", "energy_meV_per_magnetic_atom": 17.0}, {"order": "spins opposed in none of the Rh–Rh pairs at 3.92 Å and 2/3 at 4.79 Å (0.6 μB on Rh and 0.1 μB on Pt)", "energy_meV_per_magnetic_atom": 33}]}, "ground_state": {"method": "r²SCAN", "program": "dft", "energy_above_hull_meV_per_atom": 0}, "notes_on_the_results": {"notes": ["By their coarse meshes of k-points, the list's energies can be several meV off.", "This is the lowest state found from 12 collinear starts. The list's distances and energies, per Rh, are from rougher runs with fewer k-points, on the structure relaxed from parallel spins. With the two compared states relaxed and with the full k-points, the best other state of short period (spins opposed in none of the Rh–Rh pairs at 3.92 Å and 2/3 at 4.79 Å) lies 38 meV per Rh higher. An order that turns over less often, as with two layers up and two down, or unevenly, as with one spin in four, lies closer to parallel spins, at +20 meV per Rh with the full k-points, but isn't counted as the best other state. The list leaves out further states, from +40 up."]}}